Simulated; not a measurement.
{"formula": "CaLa3Pd8", "space_group": "R3m", "property": "Bader charges", "method": {"name": "r²SCAN, with Bader's analysis of the density", "program": "our DFT code", "known_error": "In our tests on over 100 crystals, our DFT code's and VASP's mean charges of an element differed by 0.01 e in the median, and by about 0.3 e at most, in perchlorates, where our DFT code's match a calculation with all the electrons."}, "notes": ["A Bader charge is not an oxidation state: in a salt it's usually smaller, and in an alloy it also counts how the atoms share the space.", "Our own script averages the atoms' charges, and gives any maximum of the density on a bond between two like atoms of a non-metal or metalloid to those atoms.", "Electrons between the atoms, as in an electride, count as an atom's unless the density has a maximum there."], "values": {"mean_charges_e": {"Ca": 1.33, "La": 1.41, "Pd": -0.69}, "mean_basin_volumes_Å3": {"Ca": 13.5, "La": 21.1, "Pd": 19.9}}, "structure": {"cell": {"a": 5.508, "c": 27}, "sites": [["Ca", "3a", 0, 0, 0], ["La", "3a", 0, 0, 0.1236], ["La", "3a", 0, 0, 0.5024], ["La", "3a", 0, 0, 0.6292], ["Pd", "3a", 0, 0, 0.3142], ["Pd", "3a", 0, 0, 0.8138], ["Pd", "9b", 0.1662, 0.8338, 0.397], ["Pd", "9b", 0.1666, 0.8334, 0.8974]], "relaxed_in": "r²SCAN", "starting_structure": "a calculated one from the Alexandria database"}, "ground_state": {"method": "r²SCAN", "program": "our DFT code", "energy_above_hull_meV_per_atom": 25, "magnetic_order": "none"}, "run_times": {"this_property": ["Our DFT code, r²SCAN single point with Bader charges (12 atoms, 392 k-points): 48 s on 4 vCPUs (AMD EPYC)."]}}